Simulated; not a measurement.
{"formula": "Zr2Ta4Ga3C3", "space_group": "C2/c", "property": "plasma frequency and Fermi velocity", "method": {"name": "r²SCAN", "program": "The DFT code and BoltzTraP2 26.3.1", "known_error": "In our tests on 28 metals, its plasma frequencies missed the measured ones by 13% in the median and were mostly too high, most of all in the magnets Fe and FeSn, at 1.7 and 2.6 times the measured."}, "notes": ["BoltzTraP2 interpolated the bands from 3852 irreducible k-points. The sums over the Fermi surface are at 300 K, without spin–orbit coupling. The plasma frequency is Drude's, unscreened. All electrons are taken to have one mean free path λ, which isn't calculated. Correlations that make electrons heavier are left out."], "values": {"plasma_frequency_eV": 2.94, "rms_fermi_velocity_1e5_m_per_s": 4.2, "resistivity_times_mean_free_path_1e-16_ohm_m2": 25.6, "lowest_plasma_frequency_eV": 2.07, "highest_plasma_frequency_eV": 3.39, "resistivity_times_mean_free_path_along_best_axis_1e-16_ohm_m2": 20.4, "resistivity_times_mean_free_path_along_worst_axis_1e-16_ohm_m2": 43.1}, "structure": {"cell": {"a": 9.516, "b": 5.49, "c": 14.074, "beta": 103.24}, "sites": [["Zr", "8f", 0.0456, 0.0814, 0.8967], ["Ta", "8f", 0.112, 0.4099, 0.0851], ["Ta", "8f", 0.2244, 0.4197, 0.4149], ["Ga", "4e", 0, 0.5159, 0.25], ["Ga", "8f", 0.2011, 0.1163, 0.2518], ["C", "4c", 0.25, 0.25, 0], ["C", "8f", 0.0845, 0.2531, 0.4999]], "relaxed_in": "r²SCAN", "starting_structure": "a calculated one from the Open Quantum Materials Database"}, "ground_state": {"method": "r²SCAN", "program": "dft", "energy_above_hull_meV_per_atom": 0, "magnetic_order": "none"}, "notes_on_the_results": {"notes": ["The plasma frequency is 3.39 eV along a, 3.18 along b and 2.07 normal to the ab plane, with a root mean square of 2.94. On their own k-mesh, these sums have 0.28 states per eV and atom at the Fermi level.", "The resistivity times λ is 20.4 × 10⁻¹⁶ Ω m² at 3° from a, 22.2 along b and 43.1 at 3° from the normal to the ab plane, with a harmonic mean of 25.6."]}, "run_times": {"this_property": ["r²SCAN single point with band energies, 13 runs (24 atoms, 144 k-points): from 26 s (bands at 64 k-points) to 1.8 min (bands at 963 k-points) on 16 vCPUs (AMD EPYC), summing to 15 min.", "BoltzTraP2, band interpolation and Boltzmann transport, 4 runs (24 atoms): from 3 s (10 bands, 64 irreducible k-points) to 9 s (11 bands, 1,214 irreducible k-points) on 4 vCPUs (AMD EPYC), summing to 19 s.", "BoltzTraP2, band interpolation and Boltzmann transport (24 atoms, 11 bands, 3,852 irreducible k-points): 37 s on 32 vCPUs (Intel Xeon).", "Together these used 4.4 vCPU-hours."]}}